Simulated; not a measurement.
{"formula": "Li2HfO3", "space_group": "C2/c", "property": "point defect", "of": {"defect": "Hf on Li's site", "site": ["Li", "4e", 0, 0.2407, 0.25]}, "method": {"name": "HSE06 supercell at one k-point, with the atoms held where r²SCAN left them after a search in PBEsol, and corrected for its size", "program": "VASP 6.6.1, with our DFT code for the band gap and the permittivities, and pydefect 0.10.1 for the correction"}, "notes": ["Only the nearest neighbours are listed, so longer bonds may be left out.", "The remaining notes are on the crystal's structure and ground state.", "The gap in r²SCAN is typically 20 to 30% too narrow, by our tests."], "caution": "Some of these results are doubtful; see the notes after them.", "values": {"host_band_gap_eV": 6.02, "stable_charges": null, "transition_levels": [{"charges": "+3/+1", "above_valence_band_eV": 4.97, "below_conduction_band_eV": 1.05}, {"charges": "+1/-1", "above_valence_band_eV": null, "below_conduction_band_eV": null}, {"charges": "-1/-3", "above_valence_band_eV": null, "below_conduction_band_eV": null}]}, "structure": {"cell": {"a": 5.363, "b": 8.967, "c": 5.359, "beta": 112.29}, "sites": [["Li", "4e", 0, 0.2407, 0.25], ["Li", "4e", 0, 0.9249, 0.25], ["Hf", "4e", 0, 0.5913, 0.25], ["O", "4c", 0.25, 0.25, 0], ["O", "8f", 0.2298, 0.4243, 0.5135]], "relaxed_in": "r²SCAN", "starting_structure": "a calculated one from the Materials Cloud three-dimensional crystals database, as copied in the data set Massive Atomic Diversity"}, "ground_state": {"method": "r²SCAN", "program": "our DFT code", "energy_above_hull_meV_per_atom": 0, "magnetic_order": "none"}, "notes_on_the_results": {"notes": ["Charges from +3 to −3 were calculated, in a supercell of 96 atoms whose images lie 10.7 Å apart. There, at one mean-value k-point, away from Γ, VASP relaxed 28 defect structures with PBEsol, and then, with r²SCAN, the best at each charge that the defect held. A relaxation stops, often at its first step in the second functional, once it is predicted to gain under 4 meV more in the first or 8 meV in the second, and that gain is counted. One that runs out of steps may have up to 50 meV left. The size correction (after Kumagai and Oba) uses a static permittivity of 19 to 47 by axis. Of two sites it is on the one that is lowest at a charge of +3, by 0.33 eV in PBEsol. Its other charges were started only there, and on another site its levels may differ.", "VASP then ran HSE06 on seven of the defect's structures and on the perfect cell, with the atoms held. Those are the states that were stable in r²SCAN or might become so, with any other spin that lay lowest in PBEsol but that neither of the two could hold, and the hybrid hasn't tested any other charge. The valence-band top is the perfect cell's highest level, moved by r²SCAN's step from its k-point to the true top, and the gap of 6.0 eV is HSE06's by our DFT code. These values leave out spin–orbit coupling, which narrows the ground state's gap by 0.02 eV.", "The study in r²SCAN has these doubts. At a charge of −1, but for the move of the conduction-band bottom to HSE06's, electrons are bound hardly more deeply than in the perfect crystal, if at all, and may lie on the host. So that charge isn't counted. At a charge of −3, but for the move of the conduction-band bottom to HSE06's, electrons are bound hardly more deeply than in the perfect crystal, if at all, and may lie on the host. So that charge isn't counted. Whether a charge more negative than +1 is stable isn't known, since that turns on an energy that this method can't give. The hybrid ran only on its structures, so a level beside a charge of −1 and −3 isn't settled here either.", "As the Fermi level rises through the gap, the defect's charge seems to go from +3 to +1, then −1, then −3. (+3/+1) lies 4.97 eV above the valence-band top and 1.05 eV below the conduction-band bottom. It takes more than one electron at once, but there the charge +2 lies 0.04 eV higher, so near that a negative U isn't shown. (+1/−1) isn't settled, and came out 5.50 eV above the valence-band top and 0.52 eV below the conduction-band bottom. It takes more than one electron at once, but there the charge 0 lies 0.07 eV higher, so near that a negative U isn't shown. (−1/−3) isn't settled, and came out 5.96 eV above the valence-band top and 0.05 eV below the conduction-band bottom. It takes more than one electron at once, but there the charge −2 lies 0.01 eV higher, so near that a negative U isn't shown.", "Counting from the valence-band top, the study from r²SCAN's energies, in the same gap, has (+3/+1) at 4.94 eV; (+1/−1) at 5.43 eV; (−1/−2) at 5.89 eV; (−2/−3) at 5.90 eV. Not all of that study's levels are settled.", "At a charge of +3, it has 6 O at 2.05 to 2.09 Å, where Li had 6 O at 2.12 to 2.23 Å. At a charge of +1, it has 6 O at 2.07 to 2.28 Å, where Li had 6 O at 2.12 to 2.23 Å. At a charge of −1, it has 6 O at 2.12 to 2.33 Å, where Li had 6 O at 2.12 to 2.23 Å. At a charge of −3, it has 6 O at 2.27 to 2.32 Å, where Li had 6 O at 2.12 to 2.23 Å.", "Where Hf has a partly filled d or f shell, its levels are less sure, since its structures and spins come from semilocal functionals, and a hybrid too can misplace such a shell. That near the conduction-band bottom, and at so high a charge, (−1/−3) may not lie in the gap at all, given the error of the correction for the cell's size.", "HSE06 often makes so wide a gap too narrow, by a few tenths of an eV or, in the widest, by over 2 eV, so levels may lie further from one edge or both than is given, and one just inside the true gap may be missed."], "on_the_method": {"known_error": "This sort of defect wasn't checked systematically, but donors' levels deeper than 0.1 eV were 0.3 eV from measured ones on average, and anion vacancies' 0.5 eV."}}, "run_times": {"this_property": ["Our DFT code, r²SCAN single point (12 atoms, 84 k-points): 6 s on 4 vCPUs (Intel Xeon 6975P-C).", "Our DFT code, HSE06 single point with band energies (12 atoms, 60 k-points, bands at 3 k-points): 42 s on 16 vCPUs (Intel Xeon).", "Our DFT code, r²SCAN single point with band energies (12 atoms, 180 k-points, bands at 4 k-points): 26 s on 4 vCPUs (Intel Xeon 6975P-C).", "Our DFT code, r²SCAN DFPT Γ-point phonons, permittivity and Born charges with their ground state (12 atoms, 84 k-points, further k-points of its own for the field's response): 33 s on 4 vCPUs (AMD EPYC 9R45).", "pydefect, finite-size charge corrections, 37 runs: 2 to 4 s each on 4 vCPUs, summing to 92 s.", "Its runs, timed or not, include those on the perfect crystal, and the semilocal search for the defect's structures."]}}